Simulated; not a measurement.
{"formula": "TiNbRu2", "space_group": "Fm-3m", "property": "optical response and colour of a metal", "method": {"name": "r²SCAN", "program": "dft", "known_error": "In our tests on 21 metals, its reflectance near 633 nm missed the measured one by 4 percentage points in the median, but by 19 to 28 in copper, TiN and AuAl₂, and in an earlier test by 38 in VN."}, "notes": ["The spectrum is that of independent particles, without local fields or spin–orbit coupling. The free electrons' damping isn't calculated, but taken as 0.1 eV. The transitions between bands are smeared by 0.1 eV, and their lifetimes, which would smooth peaks and dips, are left out.", "A reflectance is a flat surface's at normal incidence, and the colour is that of its mirror reflection in daylight. They and ε are means over polarisations. The film is free-standing and has that mean ε, and the sunlight is AM1.5G. The sphere is far smaller than the wavelength, and a value for a range is a mean over photon energy.", "The lowest plasmon is taken as the first energy at which ε₁ rises through zero with an ε₂ under 2, or under 5 if that zero is sharp. The strongest peak of energy loss can lie far higher. Over 8 eV ε₁ often grazes zero, so the plasmon can be many eV wide, and another zero could have counted. Its energy hasn't been tested against measurement."], "structure": {"cell": {"a": 6.229}, "sites": [["Ti", "4a", 0, 0, 0], ["Nb", "4b", 0.5, 0.5, 0.5], ["Ru", "8c", 0.25, 0.25, 0.25]], "relaxed_in": "r²SCAN", "starting_structure": "a calculated one from the Materials Project"}, "values": {"unscreened_plasma_energy_of_free_electrons_eV": 4.84, "lowest_plasmon_eV": 10.49, "interband_onset_eV": null, "reflectance_percent": {"450 nm": 63, "550 nm": 57, "633 nm": 53, "650 nm": 52}, "permittivity_at_633_nm": {"ε1": 21, "ε2": 25}, "interband_ε2": {"0.5 eV": 73, "0.75 eV": 37, "1 eV": 25, "1.25 eV": 22, "1.5 eV": 20, "2 eV": 26, "3 eV": 31, "5 eV": 17}, "colour_CIELAB": {"L*": 80, "a*": 0, "b*": -5, "C*": 5}, "sunlight_absorbed_by_an_opaque_piece_percent": 42, "daylight_through_a_10_nm_film_percent": 12, "absorption_of_a_small_sphere_in_water_um2_per_um3": {"400 to 700 nm": 6.5, "700 to 1350 nm": 4.9}, "mean_interband_ε2_from_800_to_2500_nm": 31}, "ground_state": {"method": "r²SCAN", "program": "dft", "energy_above_hull_meV_per_atom": 43, "magnetic_order": "none"}, "notes_on_the_results": {"notes": ["The mean ε₁ first rises through zero at 1.15 eV, but with an ε₂ of 24 that is too damped to count as a plasmon. The lowest zero that is sharp, or has little loss, is the plasmon at 10.49 eV.", "Up to 8 eV, the mean ε₂ of the transitions between bands has a local peak of 42 at 2.7 eV. It is already over 1 at 0.3 eV, the lowest energy that is looked at, so no onset is given. A clear window, in which it stays under 1 just above the plasmon, is looked for only where the plasmon lies under 5 eV.", "Between 0.5 and 5 eV, a small sphere of it in water absorbs with its most prominent peak at 1.33 eV, where its cross-section for each volume is 5.5 μm² per μm³ and ε is 6.1 + 22i. By 5 eV that cross-section has risen further, to 28. The sphere's plasmon needs ε₁ near −3.5 and a small ε₂."]}, "run_times": {"this_property": ["r²SCAN single point with independent-particle optics (4 atoms, 1,024 k-points, 70 bands, k·p interpolation between the k-points): 30 s on 4 vCPUs (Intel Xeon)."]}}